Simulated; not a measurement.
{"formula": "BiAlO3", "space_group": "P4mm", "property": "orbital make-up of the electronic states", "method": {"name": "r²SCAN, with Löwdin's projections of the states", "program": "our DFT code", "known_error": "In our tests on 61 crystals, our DFT code and VASP agreed within 0.05 eV on a centre and 1 point on a share nine times in ten, but another choice of orbitals often changes a share by 10 to 60% of itself, and typically moves a centre by 0.1 eV, or by 0.3 for an early metal's d and 0.7 for a metal's p."}, "notes": ["Our DFT code projects the states on free atoms' orbitals, made orthogonal by Löwdin's method, and our own script averages over energy, so counts and shares are approximate.", "A shell's centre is the mean energy of the middle 80% of its filled states, over all its element's atoms, and its marks are the means around their 10% and 90% points. Its count includes its share of the bonds, so a formally empty shell has one too.", "What a shell has below the lowest energy that is counted, as in the 2s bands of N, O and F, is left out, so its count can be short.", "Energies are from the valence-band top, and states are counted down to −12 eV, or −17 for Bi 6s. A shell may have gaps between its marks, so its centre is a mean and needn't be a level. Weight in a distant band can pull a mark far out, and the centre too.", "The shares of the highest filled and the lowest empty state are means over any states that are degenerate with them. Those within 0.3 eV can differ, since a flatter band nearby can outweigh that state.", "The rest of the states lies in shells that aren't named, such as most elements' outer s, or in no orbital, as between the atoms.", "These states are calculated without spin–orbit coupling, which would split Bi 6p.", "The remaining notes are on the crystal's structure and ground state.", "With spin–orbit coupling a gap in r²SCAN is usually too narrow, so it needn't be nearer the real one than the gap without."], "caution": "The crystal's structure or ground state is in some doubt; see the notes after the results.", "values": {"filled_shells": {"Bi 6s": {"electrons_per_atom": 1.8, "centre_eV": -8.72, "lower_mark_eV": -10.2, "upper_mark_eV": -1.5}, "Bi 6p": {"electrons_per_atom": 1.3, "centre_eV": -4.09, "lower_mark_eV": -5.7, "upper_mark_eV": -1.9}, "Al 3p": {"electrons_per_atom": 0.7, "centre_eV": -4.76, "lower_mark_eV": -7.8, "upper_mark_eV": -2.4}, "O 2p": {"electrons_per_atom": 5.1, "centre_eV": -3.17, "lower_mark_eV": -6.2, "upper_mark_eV": -1.3}}, "shares_within_0.3_eV_of_the_valence_band_top_percent": {"O 2p": 77, "Bi 6s": 18, "Bi 6p": 4, "the rest": 2}, "shares_within_0.3_eV_of_the_conduction_band_bottom_percent": {"Bi 6p": 73, "O 2p": 7, "Bi 6s": 5, "Al 3p": 2, "the rest": 13}, "shares_of_the_highest_filled_state_percent": {"O 2p": 77, "Bi 6s": 19, "Bi 6p": 2, "the rest": 1}, "shares_of_the_lowest_empty_state_percent": {"Bi 6p": 75, "Bi 6s": 5, "O 2p": 4, "Al 3p": 2, "the rest": 14}}, "structure": {"cell": {"a": 3.624, "c": 4.497}, "sites": [["Bi", "1a", 0, 0, 0], ["Al", "1b", 0.5, 0.5, 0.4384], ["O", "1b", 0.5, 0.5, 0.8315], ["O", "2c", 0.5, 0, 0.3231]], "relaxed_in": "r²SCAN", "starting_structure": "a calculated one from the Open Quantum Materials Database"}, "ground_state": {"method": "r²SCAN", "program": "our DFT code", "energy_above_hull_meV_per_atom": 54, "magnetic_order": "none"}, "notes_on_the_results": {"notes": ["The remaining notes are on the crystal's structure and ground state.", "Another structure of this formula, one built by analogy with a form of BiGaO₃, in space group Pcca, lies 8 meV per atom below the crystal.", "Without spin–orbit coupling, a wide gap in r²SCAN of an oxide of Bi is typically within about 10% of the measured edge of absorption."]}, "run_times": {"this_property": ["Our DFT code, r²SCAN single point with density of states (5 atoms, 294 k-points, 2,925-point k-mesh for the density of states): 17 s on 4 vCPUs (AMD EPYC)."]}}